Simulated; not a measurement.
{"formula": "Ni(VO)2(PO4)2·4H2O", "space_group": "I4/m", "property": "lattice thermal conductivity", "of": {"temperature_K": 300}, "method": {"name": "the phonons' Boltzmann equation with three-phonon, four-phonon and isotope scattering but none by spins, and wave-like tunnelling between branches, on forces from r²SCAN+U", "program": "The DFT code, and phono3py 4.13, with our own scripts for the force constants, the four-phonon rates and the isotopes' scattering", "known_error": "In our test of r²SCAN near 300 K on 44 crystals that are bonded in three dimensions, it lay typically 13% above single crystals' measured values and 50% above polycrystals', and one in ten was off by a factor of 2. None of those was a metal or a magnet, or held hydrogen. Our first tests had four-phonon rates from the quartic constants alone. With this record's method, on r²SCAN's or r²SCAN+rVV10's forces from the DFT code, 68 crystals' conductivities near 300 K lay a median of 12% above their measured values, and missed them by a factor of 1.3 on average. Most of those have no molecular ion."}, "notes": ["The crystal is taken as perfectly ordered, and any mixing of its elements on one kind of site, as in a solid solution, would usually lower the conductivity, and greatly if their masses differ widely.", "The conductivity is a mean over directions, for the perfect lattice as it is at 0 K, whether or not that survives to this temperature.", "The force constants were fitted to the forces in 52 randomly displaced supercells, with Born charges found by perturbation theory with PBEsol+U, on the crystal as relaxed in that, with a U of 6.2 eV on Ni and 2.4 eV on V.", "The forces are those of the ferromagnetic state that was calculated, at 0 K. Heat that the spins carry is left out, and so is their scattering of phonons. That scattering would lower the lattice's part, above all where the spins are disordered. In our test at 300 K, MnF₂, MnO and MnTe, and NiO and Fe₂O₃ with a U, came out at 0.7 to 1.4 times their measured conductivities, but Cr₂O₃ at 3.4 times.", "The strongest bonds set the cubic forces' share, which says little of a loosely held atom.", "The carriers' medians are weighted by the heat that each mode carries, and that of the free path needn't be the product of the other two. These medians follow whichever modes still carry the heat, so more scattering can raise them.", "Branches are counted from the lowest at each wavevector.", "The phonons' mesh has 294 wavevectors, and a listed mode's share of the heat is that of all its equivalent wavevectors together. The modes nearest Γ also stand for the longer waves that the mesh misses, so their shares, and those of the lowest frequencies, depend on the mesh.", "Tunnelling between branches is in the conductivity, and is left out of the shares of the heat and of the medians.", "Hydrogen's zero-point motion is large, and its effect on the force constants is left out. In our test, r²SCAN gave LiH 1.5 times its measured conductivity, and NaH 3 times a pressed pellet's.", "An element's sites are numbered in the order in which the structure lists them.", "The heat capacity and the diffusivity too are the vibrations' alone.", "Wavevectors q are in the reciprocal axes of the conventional cell.", "The remaining notes are on the crystal's structure and ground state.", "In our tests on oxides, the gap in r²SCAN with a U missed measured ones by 0.5 eV on average, and was about as often too wide as too narrow.", "r²SCAN+U can choose the wrong magnetic order, or give one to a crystal that really has none."], "caution": "The crystal's structure or ground state is in some doubt; see the notes after the results.", "structure": {"cell": {"a": 6.242, "c": 13.286}, "sites": [["Ni", "2a", 0, 0, 0], ["V", "4e", 0, 0, 0.2758], ["H", "16i", 0.1505, 0.3177, 0.4405], ["P", "4d", 0, 0.5, 0.25], ["O", "4e", 0, 0, 0.1551], ["O", "8h", 0.2005, 0.7407, 0], ["O", "16i", 0.0257, 0.3026, 0.3184]], "relaxed_in": "r²SCAN+U (U = 2.4 eV on Ni and 1 eV on V)", "starting_structure": "a calculated one from the Materials Project"}, "values": {"conductivity_W_per_m_K": 5.8, "conductivity_by_axis_W_per_m_K": {"a": 6.4, "b": 6.4, "c": 4.4}, "isotopically_pure_conductivity_W_per_m_K": 5.8, "conductivity_in_100_nm_grains_W_per_m_K": 4.1, "conductivity_by_axis_within_one_100_nm_grain_W_per_m_K": {"a": 4.6, "b": 4.6, "c": 3.2}, "frequency_below_which_heat_is_carried_in_100_nm_grains_cm-1": {"50%": 107, "90%": 330}, "percent_of_heat_by_the_lowest_three_branches_in_100_nm_grains": 46, "lattice_thermal_diffusivity_mm2_per_s": 2.4, "isochoric_heat_capacity_MJ_per_m3_K": 2.41, "heat_carriers": {"median_free_path_nm": 23, "median_speed_km_per_s": 2.9, "median_lifetime_ps": 8.3, "percent_of_heat_capacity_that_carries_half_the_heat": 1.2}, "frequency_below_which_heat_is_carried_cm-1": {"50%": 67, "90%": 300}, "percent_of_heat_by_frequency_cm-1": {"0 to 50": 32, "50 to 100": 29, "100 to 150": 13, "150 to 200": 10, "200 to 250": 3, "250 to 300": 3, "300 to 350": 6, "over 350": 4}, "percent_of_heat_by_branch": {"1": 24, "2": 22, "3": 14, "4": 3, "5": 3, "6": 3, "7 to 81": 31}, "modes_that_carry_the_most_heat": [{"branch": 2, "at": "q = (1/7, 0, 0)", "equivalent_wavevectors": 4, "frequency_cm-1": 27, "speed_km_per_s": 3.5, "lifetime_ps": 77, "percent_of_heat": 6.6}, {"branch": 1, "at": "q = (1/7, 0, 1/3)", "equivalent_wavevectors": 8, "frequency_cm-1": 35, "speed_km_per_s": 3.2, "lifetime_ps": 43, "percent_of_heat": 5.7}, {"branch": 1, "at": "q = (1/7, 0, 0)", "equivalent_wavevectors": 4, "frequency_cm-1": 21, "speed_km_per_s": 3.0, "lifetime_ps": 88, "percent_of_heat": 5.6}, {"branch": 3, "at": "q = (1/7, 0, 1/3)", "equivalent_wavevectors": 8, "frequency_cm-1": 67, "speed_km_per_s": 5.1, "lifetime_ps": 8.4, "percent_of_heat": 2.9}, {"branch": 3, "at": "q = (1/7, 0, 0)", "equivalent_wavevectors": 4, "frequency_cm-1": 51, "speed_km_per_s": 5.0, "lifetime_ps": 15, "percent_of_heat": 2.8}, {"branch": 1, "at": "q = (1/7, 1/7, 0)", "equivalent_wavevectors": 4, "frequency_cm-1": 30, "speed_km_per_s": 3.0, "lifetime_ps": 47, "percent_of_heat": 2.6}, {"branch": 1, "at": "q = (0, 0, 1/3)", "equivalent_wavevectors": 2, "frequency_cm-1": 22, "speed_km_per_s": 2.6, "lifetime_ps": 73, "percent_of_heat": 2.0}, {"branch": 2, "at": "q = (0, 0, 1/3)", "equivalent_wavevectors": 2, "frequency_cm-1": 22, "speed_km_per_s": 2.6, "lifetime_ps": 73, "percent_of_heat": 2.0}], "heat_capacity_weighted_anharmonic_linewidth_percent_of_frequency": 2.0, "cubic_forces_at_classical_thermal_displacements_percent_of_harmonic": 16, "four_phonon_percent_of_heat_carrying_phonons_scattering": 10, "tunnelling_percent_of_conductivity": 8}, "ground_state": {"method": "r²SCAN+U", "program": "dft", "energy_above_hull_meV_per_atom": 0, "magnetic_order": "ferromagnetic", "kind_of_order_is_decided_in_this_method": false}, "notes_on_the_results": {"notes": ["The isotopes' scattering is by Tamura's formula, with each atom's density of modes from our own sum over 12,345 wavevectors, in place of phono3py's widths.", "The four-phonon rates are our own sum of the golden rule. Beside the quartic constants, their amplitude has the cubic ones in second order, which cancel much of the quartic term where stiff bonds swing.", "Resonances, which the three-phonon rates already count, are subtracted from the four-phonon ones, and a rate that then falls below zero is set to zero.", "The conductivity along c may not be converged, since the mesh of phonons has no more wavevectors along c than the coarser one that checks it.", "The conductivity would be 10% higher without four-phonon scattering, and unchanged in the relaxation-time approximation.", "Our own correction for the longest sound waves, which phono3py's mesh samples poorly, gives 13% of the conductivity.", "The grains' walls are taken to scatter every phonon. The conductivity in grains includes 0.44 W/(m K) of tunnelling, which was calculated again with the walls' scattering added to the modes' widths. The values by axis within one grain include tunnelling.", "Tunnelling isn't calculated again for the mean values without four-phonon scattering and with one isotope of each element, but is held at 0.44 W/(m K).", "By the fitted force constants, the lowest optical mode at Γ is 97 cm⁻¹, moving the atoms mostly perpendicular to c, with 95% of its kinetic energy on O (51% on O2 and 44% on O3); and the lowest mode of the waves that double the cell, at the zone-boundary point q = (0, 0, 1), is 53 cm⁻¹, moving the atoms mostly perpendicular to c, with 47% of its kinetic energy on O (41% on O3), 32% on V and 21% on P. A mode can be low because its atoms are heavy, so these shares needn't show which atom is held most loosely.", "A separate calculation of its harmonic spectrum, by frozen waves, found no imaginary mode at its own wavevectors.", "The remaining notes are on the crystal's structure and ground state.", "The magnetic order is undecided, since the lowest states are too close to rank with confidence.", "The gap depends on the order: in r²SCAN+U and on the same k-points, another state, with opposed spins and no net moment, has a gap that is 0.20 eV wider."]}, "run_times": {"this_property": ["Drawing of randomly displaced supercells: 2 s on 4 vCPUs (AMD EPYC).", "r²SCAN+U single point, 56 runs (spin-polarised): from 10 s (81 atoms, 2 k-points) to 57 s (135 atoms, 9 k-points) on 16 vCPUs (AMD EPYC), summing to 21 min.", "PBEsol+U single point, 2 runs (27 atoms, 32 k-points, spin-polarised): 12 s each on 4 vCPUs (AMD EPYC).", "PBEsol+U single point (27 atoms, 144 k-points, spin-polarised): 11 s on 16 vCPUs (AMD EPYC).", "PBEsol+U search for the lowest filling of the orbitals (27 atoms, 16 k-points, spin-polarised, light settings): 33 s on 4 vCPUs (AMD EPYC).", "PBEsol+U relaxation (27 atoms, 32 k-points, spin-polarised, 7 steps): 14 s on 16 vCPUs (AMD EPYC).", "PBEsol+U single point with band energies, 2 runs (27 atoms, 144 k-points, spin-polarised): 14 s (bands at 49 k-points) and 14 s (bands at 27 k-points) on 16 vCPUs (AMD EPYC).", "PBEsol+U DFPT permittivity and Born charges with their ground state (27 atoms, 75 k-points, further k-points of its own for the field's response, spin-polarised): 50 s on 16 vCPUs (AMD EPYC).", "phono3py and our own script, phonon Boltzmann transport with three-phonon scattering and randomly sampled four-phonon processes, after a fit of force constants to given forces (27 atoms, 294 three-phonon q-points): 31 min on 16 vCPUs (AMD EPYC).", "Together these used 14 vCPU-hours."]}}